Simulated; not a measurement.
{"material": "amorphous Ba₀.₉Ta₀.₁O₁.₁₅ on monolayer MoTe₂", "family": "amorphous insulators on monolayer channels", "design": {"channel": "MoTe2", "host": "Ba", "guest": "Ta", "share": 0.1, "nitrogen": 0}, "what": "one periodic stack of amorphous Ba₀.₉Ta₀.₁O₁.₁₅ and monolayer MoTe₂, with two interfaces", "formula": "Ba51Mo12Ta6H8O70Te24", "method": "A stack is periodic, with one perfect trigonal prismatic sheet of 12 formula units between the two faces of a film of the insulator. The film was melted and quenched alone by the learned potential PET-MAD, with every mass set to 25 u, and four hydrogens on each face, which extra anions balance (two H₂O in an oxide). Restraints kept it within 21 Å, the anions apart, and each hydrogen on an anion near its face. That potential, with D3's dispersion, laid the sheet on the film and set the stack's height. Then r²SCAN+rVV10 relaxed its atoms for up to about eight steps at Γ, and r²SCAN at one other k-point lined up the sheet and the film's middle by the potentials at their atoms. The insulator's edges are medians over 6 cells of the glass alone, which PET-MAD quenched and r²SCAN relaxed. They are from PBE0 with 1/ε∞ of exact exchange, in one snapshot of PET-MAD's zero-point and 300 K vibrations. The sheet is cut from the 2H crystal, as r²SCAN+rVV10 relaxes that. Its edges are the free sheet's in HSE06, each moved as spin–orbit coupling moves r²SCAN's. The code is our DFT code, but for the crystal, the spin–orbit shifts and the glass's ε∞, which are VASP's.", "check_against_measurements": {"summary": "This method failed its check, against 20 barriers for holes by photoemission on MoS₂ and WS₂ of one or more layers. A change of insulator was 1.31 eV off (root mean square), where 0.5 was allowed and predicting no change gives 1.28. The values were 1.0 eV off, and the worst, one each of TiO₂ and ZnO, 2.5 eV. Three changes of channel on silica were 0.95 eV off, against 0.57. Six conduction edges by internal photoemission were from 0.4 eV too low to 1.4 eV too high. These figures are from before hydrogen was tethered to the anions in the melt. The channel's gap, which the barrier for electrons subtracts, is unchecked, as are the density, the permittivity and the bonds.", "properties": {}}, "caveats": ["The barriers rest on the dipoles of the film's faces, which the potential and the assumed amount of hydrogen set, and the standard errors leave that out. The potential feels no long-range field, and nothing keeps a film unpolarised. So a stack's barriers are for the film's middle, between faces whose own can differ by 2 eV. An insulator that is grown on a sheet may meet it quite differently, and its screening of the sheet's gap isn't included.", "A stack has a gap if r²SCAN gives it over 0.3 eV at its one k-point. The others are averaged in, and the mean is unsound if they are the majority.", "By our own rule, a cell is partly crystallised if its cations' strongest Bragg peak is over half a perfect crystal's. Glassy ones have 0.15 to 0.4 of it, and some lie between.", "The hybrid's gaps of these glasses can miss those of real films by about 2 eV either way. Silica's is 9.9 eV against a measured 8.9 (Afanas'ev and Stesmans, 2000).", "The quick quench leaves defects in some films, such as molecules of water, or silicon with under four anions."], "this_stack": {"electron_barrier_ev": 1.793, "hole_barrier_ev": 0.97, "r2scan_gap_at_one_k_point_ev": 0.791}, "mean_of_all_stacks": {"electron_barrier_ev": null, "hole_barrier_ev": null, "percent_with_a_gap": 18.75}, "partly_crystallised": false, "strongest_bragg_peak_of_the_cations": 0.38, "closest_pair_across_without_hydrogen": {"atoms": "Te–O", "angstrom": 2.06}, "hydrogens_on_no_anion": 0, "oxygens_with_two_or_more_hydrogens": 0, "quench_ps": 15.3, "structure_from_learned_potential": {"lattice_angstrom": [[12.271, 0.0, 0.0], [-6.135, 10.627, 0.0], [0.0, 0.0, 28.304]], "sites_fractional": [["Mo", 0.1579, 0.662, 0.0546], ["Te", 0.8229, 0.3267, 0.9901], ["Te", 0.8232, 0.3273, 0.1184], ["Mo", 0.3232, 0.9938, 0.054], ["Te", 0.9908, 0.6601, 0.9907], ["Te", 0.9906, 0.6614, 0.1169], ["Mo", 0.1592, 0.1627, 0.0534], ["Te", 0.823, 0.827, 0.9903], ["Te", 0.8246, 0.8266, 0.118], ["Mo", 0.3253, 0.4942, 0.0538], ["Te", 0.9884, 0.1589, 0.9911], ["Te", 0.9903, 0.1603, 0.1164], ["Mo", 0.4911, 0.8274, 0.0548], ["Te", 0.1548, 0.4921, 0.9931], ["Te", 0.1571, 0.4931, 0.1173], ["Mo", 0.4896, 0.3284, 0.0543], ["Te", 0.1568, 0.9935, 0.9898], ["Te", 0.1556, 0.9948, 0.1161], ["Mo", 0.658, 0.6612, 0.0548], ["Te", 0.3255, 0.3288, 0.99], ["Te", 0.3237, 0.3273, 0.1176], ["Mo", 0.8225, 0.9914, 0.0549], ["Te", 0.4926, 0.6622, 0.9907], ["Te", 0.4902, 0.6595, 0.1175], ["Mo", 0.6588, 0.162, 0.0546], ["Te", 0.325, 0.8273, 0.9909], ["Te", 0.3241, 0.8275, 0.1174], ["Mo", 0.8243, 0.4929, 0.0542], ["Te", 0.4907, 0.1611, 0.9916], ["Te", 0.4898, 0.1615, 0.1173], ["Mo", 0.9892, 0.8271, 0.0533], ["Te", 0.6578, 0.4947, 0.9912], ["Te", 0.6575, 0.4931, 0.1175], ["Mo", 0.9869, 0.3261, 0.0546], ["Te", 0.6569, 0.9936, 0.9924], ["Te", 0.6572, 0.9947, 0.1183], ["Ba", 0.4775, 0.6819, 0.2485], ["O", 0.3317, 0.1525, 0.7081], ["O", 0.859, 0.3302, 0.4285], ["Ba", 0.1123, 0.293, 0.6032], ["O", 0.9036, 0.2164, 0.2523], ["O", 0.4778, 0.586, 0.3269], ["O", 0.8892, 0.1014, 0.5719], ["O", 0.0723, 0.9772, 0.244], ["Ba", 0.4417, 0.8908, 0.6664], ["Ba", 0.8067, 0.7555, 0.6293], ["O", 0.1936, 0.1328, 0.5964], ["Ba", 0.6998, 0.9271, 0.5285], ["O", 0.4344, 0.6274, 0.5066], ["O", 0.9387, 0.0998, 0.7945], ["O", 0.1401, 0.7955, 0.2743], ["Ba", 0.1653, 0.9397, 0.6388], ["O", 0.6624, 0.9539, 0.7032], ["Ba", 0.6755, 0.3503, 0.4592], ["O", 0.226, 0.3369, 0.775], ["O", 0.1328, 0.7457, 0.4922], ["O", 0.3695, 0.2431, 0.3225], ["Ba", 0.0113, 0.0285, 0.5209], ["Ba", 0.4149, 0.3023, 0.6329], ["Ba", 0.7924, 0.8844, 0.7508], ["O", 0.3628, 0.1708, 0.8082], ["O", 0.6182, 0.1362, 0.346], ["O", 0.4071, 0.4031, 0.4699], ["Ba", 0.2458, 0.6094, 0.8792], ["O", 0.3048, 0.4439, 0.2333], ["Ba", 0.5886, 0.5433, 0.5256], ["Ba", 0.4539, 0.812, 0.7849], ["Ba", 0.3164, 0.1951, 0.5168], ["Ba", 0.2353, 0.4505, 0.3227], ["O", 0.5987, 0.3993, 0.8404], ["Ba", 0.8231, 0.9894, 0.2945], ["O", 0.8125, 0.4003, 0.7366], ["Ta", 0.3291, 0.4979, 0.7389], ["Ba", 0.8283, 0.4629, 0.829], ["Ba", 0.9071, 0.7029, 0.4859], ["Ba", 0.0883, 0.5579, 0.4343], ["O", 0.4707, 0.6417, 0.8629], ["Ba", 0.7348, 0.7062, 0.865], ["O", 0.1534, 0.9533, 0.7862], ["Ba", 0.0739, 0.7945, 0.8619], ["O", 0.5484, 0.9667, 0.5794], ["O", 0.2423, 0.5596, 0.7778], ["O", 0.686, 0.9064, 0.3695], ["O", 0.2655, 0.6659, 0.2963], ["O", 0.8139, 0.7996, 0.541], ["O", 0.4777, 0.5115, 0.7623], ["O", 0.6628, 0.6322, 0.236], ["O", 0.379, 0.031, 0.3136], ["Ba", 0.286, 0.2563, 0.4013], ["Ba", 0.0695, 0.618, 0.5754], ["Ba", 0.7371, 0.1609, 0.7535], ["Ba", 0.4572, 0.8794, 0.335], ["O", 0.9588, 0.2493, 0.6982], ["Ba", 0.4123, 0.6034, 0.6213], ["O", 0.2631, 0.8977, 0.7141], ["O", 0.1337, 0.0345, 0.4392], ["O", 0.1372, 0.7479, 0.3727], ["O", 0.602, 0.5355, 0.6183], ["Ba", 0.5009, 0.6701, 0.4136], ["O", 0.9351, 0.5743, 0.2952], ["O", 0.5731, 0.1746, 0.6246], ["O", 0.6601, 0.8434, 0.8222], ["O", 0.0438, 0.5757, 0.8578], ["O", 0.8224, 0.4975, 0.5219], ["Ba", 0.2684, 0.9258, 0.4373], ["Ba", 0.4818, 0.3725, 0.2465], ["Ba", 0.8567, 0.8843, 0.4063], ["O", 0.2863, 0.7175, 0.6107], ["O", 0.8789, 0.8183, 0.3226], ["O", 0.4439, 0.8564, 0.4326], ["Ba", 0.0105, 0.4659, 0.6901], ["Ba", 0.1068, 0.0926, 0.8451], ["Ba", 0.5328, 0.1546, 0.8598], ["O", 0.9472, 0.6652, 0.6385], ["O", 0.6662, 0.1586, 0.5143], ["Ta", 0.538, 0.1163, 0.5602], ["O", 0.6231, 0.3476, 0.3149], ["O", 0.9807, 0.9118, 0.6883], ["Ba", 0.8368, 0.34, 0.3178], ["Ba", 0.3971, 0.4039, 0.8472], ["Ba", 0.0347, 0.3476, 0.8067], ["O", 0.4102, 0.6617, 0.707], ["Ba", 0.6971, 0.5914, 0.3369], ["O", 0.1405, 0.274, 0.4971], ["Ta", 0.1091, 0.6592, 0.3155], ["O", 0.5389, 0.2798, 0.5463], ["O", 0.2482, 0.4693, 0.4281], ["O", 0.3739, 0.0197, 0.5363], ["O", 0.9351, 0.9114, 0.8852], ["O", 0.3308, 0.411, 0.5609], ["Ba", 0.0062, 0.2351, 0.4132], ["O", 0.3039, 0.8363, 0.8511], ["O", 0.1651, 0.5049, 0.5185], ["O", 0.8723, 0.6938, 0.8034], ["O", 0.7633, 0.2203, 0.8378], ["O", 0.0547, 0.1587, 0.3389], ["O", 0.937, 0.3813, 0.6063], ["Ba", 0.5716, 0.3684, 0.7539], ["Ba", 0.6586, 0.0597, 0.4236], ["O", 0.3264, 0.1934, 0.2048], ["O", 0.4609, 0.1883, 0.4071], ["Ba", 0.1239, 0.1882, 0.2326], ["O", 0.1554, 0.3328, 0.8804], ["Ba", 0.927, 0.7463, 0.2412], ["Ba", 0.7486, 0.4293, 0.6073], ["Ta", 0.2825, 0.4527, 0.4969], ["O", 0.4794, 0.052, 0.7689], ["Ba", 0.2915, 0.9871, 0.2252], ["O", 0.5404, 0.959, 0.8884], ["O", 0.851, 0.0522, 0.4636], ["O", 0.2755, 0.4087, 0.6781], ["O", 0.065, 0.4929, 0.3469], ["Ba", 0.3538, 0.7842, 0.5232], ["Ta", 0.4938, 0.1905, 0.3415], ["O", 0.5939, 0.9217, 0.2543], ["Ba", 0.787, 0.0363, 0.872], ["Ba", 0.9127, 0.2945, 0.5195], ["Ba", 0.0119, 0.7478, 0.7341], ["Ba", 0.0961, 0.1552, 0.7188], ["O", 0.715, 0.6422, 0.4279], ["Ba", 0.7776, 0.1297, 0.6391], ["Ta", 0.319, 0.044, 0.7581], ["Ba", 0.1243, 0.974, 0.3303], ["H", 0.8813, 0.2342, 0.2218], ["H", 0.6189, 0.9975, 0.2367], ["H", 0.2726, 0.4498, 0.2029], ["H", 0.6721, 0.6323, 0.2021], ["H", 0.524, 0.8758, 0.8965], ["H", 0.3816, 0.887, 0.869], ["H", 0.5399, 0.7196, 0.8484], ["H", 0.1217, 0.3183, 0.912]]}, "structure_after_r2scan": {"lattice_angstrom": [[12.271, 0.0, 0.0], [-6.135, 10.627, 0.0], [0.0, 0.0, 28.304]], "sites_fractional": [["Mo", 0.1581, 0.6481, 0.0531], ["Te", 0.8246, 0.3092, 0.9881], ["Te", 0.8265, 0.3096, 0.1185], ["Mo", 0.33, 0.9733, 0.0538], ["Te", 0.9891, 0.6416, 0.9885], ["Te", 0.9918, 0.642, 0.1174], ["Mo", 0.1668, 0.1546, 0.0551], ["Te", 0.8298, 0.812, 0.9855], ["Te", 0.8287, 0.8112, 0.1187], ["Mo", 0.3306, 0.4848, 0.0476], ["Te", 0.997, 0.1453, 0.9901], ["Te", 0.994, 0.1455, 0.1171], ["Mo", 0.4896, 0.8077, 0.0533], ["Te", 0.1537, 0.4771, 0.9906], ["Te", 0.1633, 0.4761, 0.1137], ["Mo", 0.4782, 0.303, 0.0573], ["Te", 0.1605, 0.9787, 0.9919], ["Te", 0.1565, 0.9743, 0.1134], ["Mo", 0.6621, 0.6545, 0.0547], ["Te", 0.3283, 0.3125, 0.9889], ["Te", 0.3256, 0.2971, 0.1305], ["Mo", 0.835, 0.9737, 0.0534], ["Te", 0.5, 0.6509, 0.9876], ["Te", 0.4869, 0.6385, 0.1159], ["Mo", 0.6643, 0.1465, 0.0538], ["Te", 0.3259, 0.8093, 0.9887], ["Te", 0.3255, 0.8073, 0.1179], ["Mo", 0.8296, 0.474, 0.0537], ["Te", 0.4931, 0.1456, 0.9921], ["Te", 0.4959, 0.1407, 0.1175], ["Mo", 0.9843, 0.803, 0.0526], ["Te", 0.6542, 0.4765, 0.9944], ["Te", 0.6583, 0.4777, 0.1156], ["Mo", 0.9868, 0.3071, 0.0533], ["Te", 0.6643, 0.9759, 0.9925], ["Te", 0.6629, 0.9744, 0.1156], ["Ba", 0.4713, 0.6862, 0.2471], ["O", 0.3561, 0.1855, 0.7156], ["O", 0.8566, 0.3339, 0.4264], ["Ba", 0.1156, 0.3001, 0.6022], ["O", 0.8964, 0.2183, 0.2541], ["O", 0.4825, 0.5957, 0.3261], ["O", 0.8908, 0.1063, 0.5705], ["O", 0.0927, 0.9967, 0.2428], ["Ba", 0.4377, 0.8938, 0.6675], ["Ba", 0.8075, 0.7611, 0.629], ["O", 0.1943, 0.1379, 0.5974], ["Ba", 0.6976, 0.9315, 0.5279], ["O", 0.4357, 0.6328, 0.5067], ["O", 0.947, 0.0907, 0.7986], ["O", 0.1413, 0.799, 0.2718], ["Ba", 0.1617, 0.9336, 0.6318], ["O", 0.6583, 0.9581, 0.7055], ["Ba", 0.6727, 0.3525, 0.4614], ["O", 0.2293, 0.3382, 0.7744], ["O", 0.1321, 0.752, 0.4927], ["O", 0.3627, 0.2402, 0.3193], ["Ba", 0.0114, 0.0354, 0.5196], ["Ba", 0.4156, 0.3069, 0.6333], ["Ba", 0.7999, 0.8961, 0.7507], ["O", 0.3585, 0.1688, 0.816], ["O", 0.6152, 0.1392, 0.3445], ["O", 0.4107, 0.4087, 0.4694], ["Ba", 0.2269, 0.5917, 0.8706], ["O", 0.2988, 0.4412, 0.2355], ["Ba", 0.5891, 0.5485, 0.5276], ["Ba", 0.4639, 0.8138, 0.7861], ["Ba", 0.3184, 0.2016, 0.5181], ["Ba", 0.2414, 0.4642, 0.3267], ["O", 0.6105, 0.4183, 0.8369], ["Ba", 0.8025, 0.9871, 0.2959], ["O", 0.8034, 0.4077, 0.731], ["Ta", 0.3213, 0.5005, 0.7383], ["Ba", 0.8364, 0.4696, 0.8252], ["Ba", 0.9041, 0.7051, 0.4863], ["Ba", 0.089, 0.5656, 0.4351], ["O", 0.4627, 0.6394, 0.8666], ["Ba", 0.728, 0.6953, 0.8624], ["O", 0.1519, 0.9689, 0.7831], ["Ba", 0.0745, 0.7999, 0.8641], ["O", 0.5506, 0.9699, 0.5807], ["O", 0.2193, 0.5504, 0.7747], ["O", 0.6823, 0.9098, 0.371], ["O", 0.2639, 0.6703, 0.2955], ["O", 0.8122, 0.8047, 0.5401], ["O", 0.4741, 0.528, 0.7638], ["O", 0.6588, 0.6314, 0.236], ["O", 0.3758, 0.0324, 0.3132], ["Ba", 0.2857, 0.2612, 0.4015], ["Ba", 0.0668, 0.6156, 0.5742], ["Ba", 0.7157, 0.1671, 0.749], ["Ba", 0.4474, 0.8785, 0.3378], ["O", 0.9584, 0.2509, 0.7041], ["Ba", 0.4119, 0.6097, 0.6213], ["O", 0.2667, 0.924, 0.7107], ["O", 0.1319, 0.0385, 0.4358], ["O", 0.1417, 0.7587, 0.3712], ["O", 0.6026, 0.5395, 0.6204], ["Ba", 0.5093, 0.6797, 0.4148], ["O", 0.9318, 0.5853, 0.2972], ["O", 0.5799, 0.1788, 0.6267], ["O", 0.6664, 0.8437, 0.8239], ["O", 0.0281, 0.5852, 0.8717], ["O", 0.8243, 0.4998, 0.5228], ["Ba", 0.2691, 0.9324, 0.4392], ["Ba", 0.4816, 0.3825, 0.2486], ["Ba", 0.8633, 0.8959, 0.4062], ["O", 0.2835, 0.7209, 0.611], ["O", 0.8797, 0.8319, 0.3198], ["O", 0.4429, 0.8627, 0.4338], ["Ba", 0.0105, 0.4695, 0.6907], ["Ba", 0.1099, 0.0896, 0.8501], ["Ba", 0.5412, 0.1683, 0.86], ["O", 0.954, 0.6766, 0.6363], ["O", 0.6618, 0.1595, 0.5146], ["Ta", 0.5386, 0.1198, 0.5629], ["O", 0.6183, 0.3515, 0.314], ["O", 0.9803, 0.9178, 0.6863], ["Ba", 0.8348, 0.3475, 0.3203], ["Ba", 0.394, 0.402, 0.8449], ["Ba", 0.0198, 0.3215, 0.8008], ["O", 0.398, 0.6646, 0.7072], ["Ba", 0.7049, 0.6023, 0.3364], ["O", 0.1439, 0.2795, 0.4954], ["Ta", 0.1079, 0.6652, 0.3151], ["O", 0.5403, 0.2834, 0.5487], ["O", 0.2521, 0.4782, 0.4275], ["O", 0.3702, 0.0232, 0.5428], ["O", 0.9336, 0.9046, 0.8983], ["O", 0.3338, 0.4166, 0.5602], ["Ba", 0.0072, 0.2441, 0.4124], ["O", 0.2963, 0.8233, 0.8471], ["O", 0.1667, 0.5089, 0.518], ["O", 0.8816, 0.7032, 0.8041], ["O", 0.7671, 0.222, 0.8331], ["O", 0.053, 0.1649, 0.3366], ["O", 0.9363, 0.3801, 0.6075], ["Ba", 0.5791, 0.3944, 0.7499], ["Ba", 0.6584, 0.0669, 0.4236], ["O", 0.3488, 0.2069, 0.1877], ["O", 0.4588, 0.1916, 0.4058], ["Ba", 0.1084, 0.1974, 0.2453], ["O", 0.1491, 0.3233, 0.8781], ["Ba", 0.9313, 0.7605, 0.2409], ["Ba", 0.7498, 0.4325, 0.6102], ["Ta", 0.2854, 0.4586, 0.4961], ["O", 0.4756, 0.0528, 0.7722], ["Ba", 0.2949, 0.9935, 0.2259], ["O", 0.5377, 0.9684, 0.8855], ["O", 0.8523, 0.0611, 0.4627], ["O", 0.2752, 0.412, 0.6778], ["O", 0.0648, 0.5012, 0.3469], ["Ba", 0.355, 0.7895, 0.5243], ["Ta", 0.4914, 0.1927, 0.3404], ["O", 0.5753, 0.9233, 0.2552], ["Ba", 0.7847, 0.0379, 0.8714], ["Ba", 0.9096, 0.2964, 0.5193], ["Ba", 0.022, 0.7651, 0.7325], ["Ba", 0.1071, 0.1562, 0.7169], ["O", 0.7223, 0.6549, 0.4264], ["Ba", 0.7845, 0.1317, 0.6398], ["Ta", 0.3237, 0.0583, 0.7602], ["Ba", 0.1273, 0.9788, 0.3316], ["H", 0.8762, 0.2369, 0.2232], ["H", 0.6007, 0.0058, 0.2433], ["H", 0.2651, 0.4447, 0.205], ["H", 0.6735, 0.6327, 0.2024], ["H", 0.5165, 0.8866, 0.898], ["H", 0.3743, 0.8832, 0.8632], ["H", 0.5344, 0.7188, 0.8555], ["H", 0.1149, 0.3113, 0.9096]]}, "definitions": "The barrier for holes is the channel's valence edge less the insulator's, and that for electrons is the insulator's conduction edge less the channel's. By our own rule, the glass's valence edge passes over one filled level for every 20 anions, which in oxides usually puts it 0.2 to 0.7 eV under the highest, and with nitrogen can put it further. Its conduction edge passes over up to as many empty levels that are spread over fewer than ten atoms.", "notes_on_the_results": {"why_null": "Most of this design's stacks have no gap, so charge can cross their interfaces and pin the line-up. The mean barriers are left null, as are those of each stack with no gap."}, "run_times": ["r²SCAN and HSE06 on the channel in our DFT code, 2 runs (3 to 12 atoms): 17 to 235 s each on 16 vCPUs (AMD EPYC, Intel Xeon).", "melt, quench and vibrations of the glass with PET-MAD, 6 runs (90 atoms): 777 to 863 s each on 4 vCPUs (Intel Xeon).", "r²SCAN relaxation of the glass in our DFT code, 6 runs (90 atoms): 375 to 624 s each on 16 vCPUs (AMD EPYC).", "levels of the glass in our DFT code, once with HSE06 and twice with dielectric-dependent PBE0, 6 runs (90 atoms): 369 to 792 s each on 16 vCPUs (AMD EPYC, Intel Xeon).", "melt and quench of the film with PET-MAD, 16 runs (135 atoms): 1,082 to 2,100 s each on 4 vCPUs (AMD EPYC, Intel Xeon).", "relaxation of the sheet on the film with PET-MAD and D3, 16 runs (171 atoms): 198 to 643 s each on 4 vCPUs (AMD EPYC, Intel Xeon).", "r²SCAN+rVV10 relaxation of the stack in our DFT code, 16 runs (171 atoms): 162 to 581 s each on 16 vCPUs (AMD EPYC, Intel Xeon)."]}